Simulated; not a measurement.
{"formula": "Nb3VTe8", "space_group": "R-3m", "property": "magnetic ground state among collinear orders", "method": {"name": "r²SCAN+rVV10", "program": "dft", "known_error": "On metals of V to Ni other than oxides and halides in our tests, it told rightly whether a magnet has a net moment or is an antiferromagnet in 82 of 96, made strong magnets' net moments 14% too large on average, and gave moments to 13 of 22 that have no magnetic order. Its competing phases and elements may have used any of our builds. Put on one zero, their energies agreed within 0.13 meV per atom in nine of ten, but about one magnetic run in fifty ended in another state."}, "notes": ["The moments are spins alone, and a site's is that within a sphere whose radius is about 0.4 of its atom's shortest bond.", "A label such as Te2 counts that element's sites, in the structure's order.", "The values with spin–orbit coupling rest on a further run, with no atom moved and the spins started along c. All the others leave it out.", "Plain r²SCAN's moments in the antiferromagnetic metals that we tested were about right where the measured ones are large, but 1 to 2 μB too high where those are about 2 μB or less. Plain r²SCAN also gives moments, small or large, to many metals that have no magnetic order."], "caution": "Some of these results are doubtful; see the notes after them.", "values": {"magnetic_order": "antiferromagnetic", "kind_of_order_is_decided_in_this_method": true, "net_moment_μB_per_formula_unit": 0.0, "site_moments_μB": {"V": [1.96, -1.96], "Te2": [0.03, -0.03]}, "with_spin_orbit": {"sizes_of_spin_moments_μB": {"V": 1.98}}, "without_it_on_the_same_k_points": {"sizes_of_spin_moments_μB": {"V": 1.97}}, "list_of_orders": [{"order": "the ground state's order (spins opposed in 2/3 of the V–V pairs at 7.37 Å and 1/3 at 8.23 Å)", "energy_meV_per_magnetic_atom": -6.8}, {"order": "spins opposed in none of the V–V pairs at 7.37 Å and all at 8.23 Å", "energy_meV_per_magnetic_atom": -4.7}, {"order": "spins opposed in 2/3 of the V–V pairs at 7.37 Å and 2/3 at 8.23 Å", "energy_meV_per_magnetic_atom": -4.6}, {"order": "parallel spins", "energy_meV_per_magnetic_atom": 0}]}, "structure": {"cell": {"a": 7.361, "c": 21.163}, "sites": [["Nb", "9d", 0.5, 0, 0.5], ["V", "3b", 0, 0, 0.5], ["Te", "6c", 0, 0, 0.2527], ["Te", "18h", 0.1639, 0.8361, 0.5847]], "relaxed_in": "r²SCAN+rVV10", "starting_structure": "a calculated one from the Alexandria database"}, "ground_state": {"method": "r²SCAN+rVV10", "program": "dft", "energy_above_hull_meV_per_atom": 43}, "notes_on_the_results": {"notes": ["By their coarse meshes of k-points, the list's energies can be several meV off.", "Spins are opposed in 2/3 of the V–V pairs at 7.36 Å and in 1/3 at 8.24 Å. The spins form alternating (101) layers, 6.1 Å apart. With its spins parallel, the net moment is 2.65 μB per formula unit, which counts the spin outside the spheres too.", "This is the lowest state found from seven collinear starts. The list's distances and energies, per V, are from rougher runs with fewer k-points, on the structure relaxed from parallel spins. With the two compared states relaxed and with the full k-points, this state lies 5.3 meV per V below parallel spins. The list leaves out the state without moments, which lies at +550."]}}